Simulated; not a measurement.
{"formula": "Ca4Co2NiC5", "space_group": "C2/m", "property": "plasma frequency and Fermi velocity", "method": {"name": "r²SCAN", "program": "The DFT code and BoltzTraP2 26.3.1", "known_error": "In our tests on 28 metals, its plasma frequencies missed the measured ones by 13% in the median and were mostly too high, most of all in the magnets Fe and FeSn, at 1.7 and 2.6 times the measured."}, "notes": ["BoltzTraP2 interpolated the bands from 421 irreducible k-points. The sums over the Fermi surface are at 300 K, without spin–orbit coupling. The plasma frequency is Drude's, unscreened. All electrons are taken to have one mean free path λ, which isn't calculated. Correlations that make electrons heavier are left out.", "These are the figures of the magnetic order that is given, and can change much with that order.", "The remaining notes are on the crystal's structure and ground state.", "r²SCAN puts the magnetic metals Cr, Fe and Co too low in energy beside many of their compounds, so one that has been made can seem unstable, most of all where that element is among its competing phases.", "r²SCAN can give a metal moments that are too large, or that the real one lacks, and can choose the wrong order."], "caution": "The crystal's structure or ground state is in some doubt; see the notes after the results.", "values": {"plasma_frequency_eV": 1.4, "rms_fermi_velocity_1e5_m_per_s": 1.76, "resistivity_times_mean_free_path_1e-16_ohm_m2": 52.4, "lowest_plasma_frequency_eV": 0.37, "highest_plasma_frequency_eV": 2.27, "resistivity_times_mean_free_path_along_best_axis_1e-16_ohm_m2": 21.1, "resistivity_times_mean_free_path_along_worst_axis_1e-16_ohm_m2": 665}, "structure": {"cell": {"a": 11.027, "b": 3.697, "c": 9.854, "beta": 112.33}, "sites": [["Ca", "4i", 0.1004, 0, 0.4002], ["Ca", "4i", 0.256, 0, 0.8362], ["Co", "4i", 0.4592, 0, 0.161], ["Ni", "2a", 0, 0, 0], ["C", "2b", 0, 0.5, 0], ["C", "4i", 0.3281, 0, 0.3882], ["C", "4i", 0.3981, 0, 0.3081]], "relaxed_in": "r²SCAN", "starting_structure": "a calculated one, made by putting other elements into a structure from the Materials Project or the Crystallography Open Database and relaxing it with the learned potential PET-OMat"}, "ground_state": {"method": "r²SCAN", "program": "dft", "energy_above_hull_meV_per_atom": 66, "magnetic_order": "antiferromagnetic", "kind_of_order_is_decided_in_this_method": false}, "notes_on_the_results": {"notes": ["The plasma frequency is 2.27 eV along b, 0.79 at 4° from c and 0.37 at 4° from the normal to the bc plane, with a root mean square of 1.40. On their own k-mesh, these sums have 0.38 states per eV and atom at the Fermi level.", "The resistivity times λ is 21.1 × 10⁻¹⁶ Ω m² along b, 120 at 3° from c and 665 at 3° from the normal to the bc plane, with a harmonic mean of 52.4.", "The remaining notes are on the crystal's structure and ground state.", "The magnetic order is undecided, since the lowest states are too close to rank with confidence."]}, "run_times": {"this_property": ["r²SCAN single point with band energies, 5 runs (24 atoms, 375 k-points, spin-polarised): from 77 s (bands at 74 k-points) to 1.9 min (bands at 320 k-points) on 16 vCPUs (AMD EPYC), summing to 8.0 min.", "BoltzTraP2, band interpolation and Boltzmann transport, 3 runs (24 atoms, 16 bands): from 4 s (74 irreducible k-points) to 5 s (421 irreducible k-points) on 4 vCPUs (AMD EPYC), summing to 13 s.", "Together these used 2.1 vCPU-hours."]}}